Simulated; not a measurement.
{"series": "Gases splitting across Zn–O in amorphous InGaZnO₄", "what_changes": "the gas", "about": "These values are gathered from the members' own records, and the series may have further members that aren't given here. A pair of members is compared in the methods that have both. The methods disagree on it if two put it in opposite orders, each by more than any stated margin, and it's otherwise too close to tell if one is within that margin. Signs are counted likewise. A percentage is null where the mean size is within the margin. Agreement between methods doesn't show that they're right.", "quantities": [{"quantity": "the lowest top over the free gas, in eV", "methods_and_checks": ["Plane-wave PAW DFT in VASP 6.6.1, at Γ, in periodic amorphous cells with no surface, which a learned potential quenched or annealed and DFT relaxed. The learned potential PET-MAD searched the bonds, and r²SCAN+rVV10 repeated a few. The other methods are single points at its structures. A molecule H–Y splits across a bond M–X, to give M–Y and X–H. It reacts, with no second one to help it, and energies have no zero-point term. A top is a path's highest saddle, and its barrier counts from the lowest minimum found before it, inside the film. A lowest value is among the few bonds that DFT repeated, and a typical one is a mean over about three near the potential's median. Energies over the free gas include the strain of making room in a cell of fixed volume, which a surface would spare, and which can outweigh the bonds' own energies in a dense film or for a large molecule. At a metal, Y usually ends among several cations, of which M is only one and needn't be the nearest, so a film's different bonds can give much the same products. In a silicate X may have no second Si, so that the reaction there cuts no bridge between two Si. These reactions missed our thin check against measurements: the lowest energies of reaction were about 1.1 eV (530%) too low, the measured ones lay between our lowest and typical ones, and one of three orders was wrong. In small molecules all four functionals put such tops about 0.2 eV (15%) under CCSD(T)'s, so their agreement doesn't bound the error. A typical value is also unsure by about 0.2 eV (11 to 27%), from the choice of bonds. In films with a metal, a harder search moved values by up to 0.4 eV (about half their size), and a large molecule's typical ones by far more."], "members": [{"member": "H₂", "r²SCAN+rVV10": 0.8, "r²SCAN": 0.95, "rev-vdW-DF2": 0.79, "PBE0-D3(BJ)": 0.9}, {"member": "NH₃", "note": "Of the 5 bonds studied, the molecule falls apart from a start with the bond already open at 1. The lowest start from which it falls apart lies about 2.3 eV over the free gas, in r²SCAN+rVV10. M and X stay bonded. With the gas taken from the path's start, the film relaxes to a form 0.32 eV over its first, so energies over the bare film may be too high by as much, and the barrier off by as much. The path's own end is only 0.03 eV under its top, so the way on to the products' lowest form may pass higher.", "r²SCAN+rVV10": -0.07, "r²SCAN": 0.29, "rev-vdW-DF2": 0.23, "PBE0-D3(BJ)": -0.02}, {"member": "H₂O", "note": "Of the 6 bonds studied, the molecule falls apart from a start with the bond already open at 2 and falls apart with no barrier once it's put there at 1. The lowest start from which it falls apart lies about 0.5 eV over the free gas, in r²SCAN+rVV10. M and X stay bonded.", "r²SCAN+rVV10": -0.14, "r²SCAN": 0.13, "rev-vdW-DF2": 0.16, "PBE0-D3(BJ)": -0.02}, {"member": "CH₃OH", "note": "Of the 6 bonds studied, the molecule falls apart from a start with the bond already open at 2, falls apart with no barrier once it's put there at 1 and splits at another bond first at 1. The lowest start from which it falls apart lies about 1.0 eV over the free gas, in r²SCAN+rVV10. By the potential, the molecule splits at another bond first at 6 of 24 random bonds, so it may have easier ways to react. The path's stretches weren't all joined by saddles' own descents, so it may have a further hump.", "r²SCAN+rVV10": 0.76, "r²SCAN": 1.33, "rev-vdW-DF2": 1.19, "PBE0-D3(BJ)": 0.95}, {"member": "HF", "note": "Of the 6 bonds studied, the molecule falls apart from a start with the bond already open at 4 and falls apart with no barrier once it's put there at 2. The lowest start from which it falls apart lies about 0.1 eV under the free gas, in r²SCAN+rVV10. By the potential, the molecule splits at another bond first at 7 of 24 random bonds, so it may have easier ways to react."}, {"member": "H₂S", "note": "Of the 5 bonds studied, the molecule falls apart from a start with the bond already open at 3. The lowest start from which it falls apart lies about 1.6 eV over the free gas, in r²SCAN+rVV10. M and X stay bonded.", "r²SCAN+rVV10": 1.16, "r²SCAN": 1.64, "rev-vdW-DF2": 1.36, "PBE0-D3(BJ)": 1.15}, {"member": "HCl", "note": "Of the 6 bonds studied, the molecule falls apart from a start with the bond already open at 2 and falls apart with no barrier once it's put there at 4. The lowest start from which it falls apart lies about 0.6 eV over the free gas, in r²SCAN+rVV10. By the potential, the molecule splits at another bond first at 4 of 24 random bonds, so it may have easier ways to react."}, {"member": "HBr", "note": "Of the 6 bonds studied, the molecule falls apart from a start with the bond already open at 3 and falls apart with no barrier once it's put there at 3. The lowest start from which it falls apart lies about 1.0 eV over the free gas, in r²SCAN+rVV10."}], "agreement": {"margin": 0.1, "all methods": {"on_each_member's_sign": {"agree": 3, "disagree": 1, "too_close_to_tell": 1}, "on_each_pair's_order": {"agree": 8, "disagree": 0, "too_close_to_tell": 2}}, "r²SCAN against r²SCAN+rVV10": {"on_each_member's_sign": {"agree": 3, "disagree": 1, "too_close_to_tell": 1}, "on_each_pair's_order": {"agree": 8, "disagree": 0, "too_close_to_tell": 2}, "mean_difference": 0.366, "mean_absolute_difference_as_percent_of_the_mean_size": 62.5, "mean_absolute_difference_in_changes_between_members_as_percent_of_their_mean_size": 30.3}, "rev-vdW-DF2 against r²SCAN+rVV10": {"on_each_member's_sign": {"agree": 3, "disagree": 1, "too_close_to_tell": 1}, "on_each_pair's_order": {"agree": 8, "disagree": 0, "too_close_to_tell": 2}, "mean_difference": 0.244, "mean_absolute_difference_as_percent_of_the_mean_size": 42.3, "mean_absolute_difference_in_changes_between_members_as_percent_of_their_mean_size": 28.2}, "PBE0-D3(BJ) against r²SCAN+rVV10": {"on_each_member's_sign": {"agree": 3, "disagree": 0, "too_close_to_tell": 2}, "on_each_pair's_order": {"agree": 8, "disagree": 0, "too_close_to_tell": 2}, "mean_difference": 0.09, "mean_absolute_difference_as_percent_of_the_mean_size": 16.0, "mean_absolute_difference_in_changes_between_members_as_percent_of_their_mean_size": 13.5}}}, {"quantity": "the barrier at the bond with the lowest top, in eV", "methods_and_checks": ["Plane-wave PAW DFT in VASP 6.6.1, at Γ, in periodic amorphous cells with no surface, which a learned potential quenched or annealed and DFT relaxed. The learned potential PET-MAD searched the bonds, and r²SCAN+rVV10 repeated a few. The other methods are single points at its structures. A molecule H–Y splits across a bond M–X, to give M–Y and X–H. It reacts, with no second one to help it, and energies have no zero-point term. A top is a path's highest saddle, and its barrier counts from the lowest minimum found before it, inside the film. A lowest value is among the few bonds that DFT repeated, and a typical one is a mean over about three near the potential's median. Energies over the free gas include the strain of making room in a cell of fixed volume, which a surface would spare, and which can outweigh the bonds' own energies in a dense film or for a large molecule. At a metal, Y usually ends among several cations, of which M is only one and needn't be the nearest, so a film's different bonds can give much the same products. In a silicate X may have no second Si, so that the reaction there cuts no bridge between two Si. These reactions missed our thin check against measurements: the lowest energies of reaction were about 1.1 eV (530%) too low, the measured ones lay between our lowest and typical ones, and one of three orders was wrong. In small molecules all four functionals put such tops about 0.2 eV (15%) under CCSD(T)'s, so their agreement doesn't bound the error. A typical value is also unsure by about 0.2 eV (11 to 27%), from the choice of bonds. In films with a metal, a harder search moved values by up to 0.4 eV (about half their size), and a large molecule's typical ones by far more."], "members": [{"member": "H₂", "r²SCAN+rVV10": 0.91, "r²SCAN": 0.92, "rev-vdW-DF2": 0.81, "PBE0-D3(BJ)": 1.02}, {"member": "NH₃", "note": "Of the 5 bonds studied, the molecule falls apart from a start with the bond already open at 1. M and X stay bonded. With the gas taken from the path's start, the film relaxes to a form 0.32 eV over its first, so energies over the bare film may be too high by as much, and the barrier off by as much. The path's own end is only 0.03 eV under its top, so the way on to the products' lowest form may pass higher.", "r²SCAN+rVV10": 0.65, "r²SCAN": 0.65, "rev-vdW-DF2": 0.77, "PBE0-D3(BJ)": 0.62}, {"member": "H₂O", "note": "Of the 6 bonds studied, the molecule falls apart from a start with the bond already open at 2 and falls apart with no barrier once it's put there at 1. M and X stay bonded.", "r²SCAN+rVV10": 0.29, "r²SCAN": 0.28, "rev-vdW-DF2": 0.37, "PBE0-D3(BJ)": 0.28}, {"member": "CH₃OH", "note": "Of the 6 bonds studied, the molecule falls apart from a start with the bond already open at 2, falls apart with no barrier once it's put there at 1 and splits at another bond first at 1. By the potential, the molecule splits at another bond first at 6 of 24 random bonds, so it may have easier ways to react. The path's stretches weren't all joined by saddles' own descents, so it may have a further hump.", "r²SCAN+rVV10": 0.01, "r²SCAN": 0.02, "rev-vdW-DF2": 0.02, "PBE0-D3(BJ)": 0.02}, {"member": "HF", "note": "Of the 6 bonds studied, the molecule falls apart from a start with the bond already open at 4 and falls apart with no barrier once it's put there at 2. By the potential, the molecule splits at another bond first at 7 of 24 random bonds, so it may have easier ways to react."}, {"member": "H₂S", "note": "Of the 5 bonds studied, the molecule falls apart from a start with the bond already open at 3. M and X stay bonded.", "r²SCAN+rVV10": 0.19, "r²SCAN": 0.18, "rev-vdW-DF2": 0.17, "PBE0-D3(BJ)": 0.19}, {"member": "HCl", "note": "Of the 6 bonds studied, the molecule falls apart from a start with the bond already open at 2 and falls apart with no barrier once it's put there at 4. By the potential, the molecule splits at another bond first at 4 of 24 random bonds, so it may have easier ways to react."}, {"member": "HBr", "note": "Of the 6 bonds studied, the molecule falls apart from a start with the bond already open at 3 and falls apart with no barrier once it's put there at 3."}], "agreement": {"margin": 0.1, "all methods": {"on_each_member's_sign": {"agree": 4, "disagree": 0, "too_close_to_tell": 1}, "on_each_pair's_order": {"agree": 8, "disagree": 0, "too_close_to_tell": 2}}, "r²SCAN against r²SCAN+rVV10": {"on_each_member's_sign": {"agree": 4, "disagree": 0, "too_close_to_tell": 1}, "on_each_pair's_order": {"agree": 9, "disagree": 0, "too_close_to_tell": 1}, "mean_difference": 0.0, "mean_absolute_difference_as_percent_of_the_mean_size": 2.0, "mean_absolute_difference_in_changes_between_members_as_percent_of_their_mean_size": 2.7}, "rev-vdW-DF2 against r²SCAN+rVV10": {"on_each_member's_sign": {"agree": 4, "disagree": 0, "too_close_to_tell": 1}, "on_each_pair's_order": {"agree": 8, "disagree": 0, "too_close_to_tell": 2}, "mean_difference": 0.018, "mean_absolute_difference_as_percent_of_the_mean_size": 16.1, "mean_absolute_difference_in_changes_between_members_as_percent_of_their_mean_size": 23.9}, "PBE0-D3(BJ) against r²SCAN+rVV10": {"on_each_member's_sign": {"agree": 4, "disagree": 0, "too_close_to_tell": 1}, "on_each_pair's_order": {"agree": 9, "disagree": 0, "too_close_to_tell": 1}, "mean_difference": 0.016, "mean_absolute_difference_as_percent_of_the_mean_size": 7.8, "mean_absolute_difference_in_changes_between_members_as_percent_of_their_mean_size": 13.3}}}, {"quantity": "the lowest energy of reaction, in eV", "methods_and_checks": ["Plane-wave PAW DFT in VASP 6.6.1, at Γ, in periodic amorphous cells with no surface, which a learned potential quenched or annealed and DFT relaxed. The learned potential PET-MAD searched the bonds, and r²SCAN+rVV10 repeated a few. The other methods are single points at its structures. A molecule H–Y splits across a bond M–X, to give M–Y and X–H. It reacts, with no second one to help it, and energies have no zero-point term. A top is a path's highest saddle, and its barrier counts from the lowest minimum found before it, inside the film. A lowest value is among the few bonds that DFT repeated, and a typical one is a mean over about three near the potential's median. Energies over the free gas include the strain of making room in a cell of fixed volume, which a surface would spare, and which can outweigh the bonds' own energies in a dense film or for a large molecule. At a metal, Y usually ends among several cations, of which M is only one and needn't be the nearest, so a film's different bonds can give much the same products. In a silicate X may have no second Si, so that the reaction there cuts no bridge between two Si. These reactions missed our thin check against measurements: the lowest energies of reaction were about 1.1 eV (530%) too low, the measured ones lay between our lowest and typical ones, and one of three orders was wrong. In small molecules all four functionals put such tops about 0.2 eV (15%) under CCSD(T)'s, so their agreement doesn't bound the error. A typical value is also unsure by about 0.2 eV (11 to 27%), from the choice of bonds. In films with a metal, a harder search moved values by up to 0.4 eV (about half their size), and a large molecule's typical ones by far more."], "members": [{"member": "H₂", "note": "H₂ might instead reduce the cations, with both H on O, which wasn't searched, and may end far lower. With the gas taken from the path's start, the film relaxes to a form 0.18 eV over its first, so energies over the bare film may be too high by as much, and the barrier off by as much.", "r²SCAN+rVV10": -0.34, "r²SCAN": -0.2, "rev-vdW-DF2": -0.25, "PBE0-D3(BJ)": -0.36}, {"member": "NH₃", "note": "M and X stay bonded.", "r²SCAN+rVV10": -0.43, "r²SCAN": -0.07, "rev-vdW-DF2": -0.2, "PBE0-D3(BJ)": -0.41}, {"member": "H₂O", "note": "With the gas taken from the path's start, the film relaxes to a form 0.17 eV over its first, so energies over the bare film may be too high by as much.", "r²SCAN+rVV10": -0.66, "r²SCAN": -0.38, "rev-vdW-DF2": -0.32, "PBE0-D3(BJ)": -0.54}, {"member": "CH₃OH", "note": "M and X stay bonded.", "r²SCAN+rVV10": 0.08, "r²SCAN": 0.65, "rev-vdW-DF2": 0.46, "PBE0-D3(BJ)": 0.31}, {"member": "HF", "note": "With the gas taken from the path's start, the film relaxes to a form 0.18 eV over its first, so energies over the bare film may be too high by as much.", "r²SCAN+rVV10": -1.39, "r²SCAN": -1.18, "rev-vdW-DF2": -1.04, "PBE0-D3(BJ)": -1.17}, {"member": "H₂S", "note": "M and X stay bonded.", "r²SCAN+rVV10": -0.32, "r²SCAN": 0.16, "rev-vdW-DF2": -0.04, "PBE0-D3(BJ)": -0.42}, {"member": "HCl", "note": "M and X stay bonded.", "r²SCAN+rVV10": -1.14, "r²SCAN": -0.73, "rev-vdW-DF2": -0.83, "PBE0-D3(BJ)": -1.13}, {"member": "HBr", "note": "M and X stay bonded.", "r²SCAN+rVV10": -0.96, "r²SCAN": -0.49, "rev-vdW-DF2": -0.65, "PBE0-D3(BJ)": -1.07}], "agreement": {"margin": 0.1, "all methods": {"on_each_member's_sign": {"agree": 5, "disagree": 1, "too_close_to_tell": 2}, "on_each_pair's_order": {"agree": 21, "disagree": 0, "too_close_to_tell": 7}}, "r²SCAN against r²SCAN+rVV10": {"on_each_member's_sign": {"agree": 5, "disagree": 1, "too_close_to_tell": 2}, "on_each_pair's_order": {"agree": 26, "disagree": 0, "too_close_to_tell": 2}, "mean_difference": 0.365, "mean_absolute_difference_as_percent_of_the_mean_size": 54.9, "mean_absolute_difference_in_changes_between_members_as_percent_of_their_mean_size": 30.2}, "rev-vdW-DF2 against r²SCAN+rVV10": {"on_each_member's_sign": {"agree": 6, "disagree": 0, "too_close_to_tell": 2}, "on_each_pair's_order": {"agree": 25, "disagree": 0, "too_close_to_tell": 3}, "mean_difference": 0.286, "mean_absolute_difference_as_percent_of_the_mean_size": 43.0, "mean_absolute_difference_in_changes_between_members_as_percent_of_their_mean_size": 17.1}, "PBE0-D3(BJ) against r²SCAN+rVV10": {"on_each_member's_sign": {"agree": 7, "disagree": 0, "too_close_to_tell": 1}, "on_each_pair's_order": {"agree": 22, "disagree": 0, "too_close_to_tell": 6}, "mean_difference": 0.0462, "mean_absolute_difference_as_percent_of_the_mean_size": 15.6, "mean_absolute_difference_in_changes_between_members_as_percent_of_their_mean_size": 26.8}}}, {"quantity": "a typical top over the free gas, in eV", "methods_and_checks": ["Plane-wave PAW DFT in VASP 6.6.1, at Γ, in periodic amorphous cells with no surface, which a learned potential quenched or annealed and DFT relaxed. The learned potential PET-MAD searched the bonds, and r²SCAN+rVV10 repeated a few. The other methods are single points at its structures. A molecule H–Y splits across a bond M–X, to give M–Y and X–H. It reacts, with no second one to help it, and energies have no zero-point term. A top is a path's highest saddle, and its barrier counts from the lowest minimum found before it, inside the film. A lowest value is among the few bonds that DFT repeated, and a typical one is a mean over about three near the potential's median. Energies over the free gas include the strain of making room in a cell of fixed volume, which a surface would spare, and which can outweigh the bonds' own energies in a dense film or for a large molecule. At a metal, Y usually ends among several cations, of which M is only one and needn't be the nearest, so a film's different bonds can give much the same products. In a silicate X may have no second Si, so that the reaction there cuts no bridge between two Si. These reactions missed our thin check against measurements: the lowest energies of reaction were about 1.1 eV (530%) too low, the measured ones lay between our lowest and typical ones, and one of three orders was wrong. In small molecules all four functionals put such tops about 0.2 eV (15%) under CCSD(T)'s, so their agreement doesn't bound the error. A typical value is also unsure by about 0.2 eV (11 to 27%), from the choice of bonds. In films with a metal, a harder search moved values by up to 0.4 eV (about half their size), and a large molecule's typical ones by far more."], "members": [{"member": "H₂", "note": "It's over 3 bonds.", "r²SCAN+rVV10": 1.53, "r²SCAN": 1.66, "rev-vdW-DF2": 1.6, "PBE0-D3(BJ)": 1.53}, {"member": "NH₃", "note": "It's over 2 bonds. Of the 3 typical bonds studied, the molecule falls apart from a start with the bond already open at 1. M and X stay bonded at 2 of them.", "r²SCAN+rVV10": 1.87, "r²SCAN": 2.21, "rev-vdW-DF2": 2.2, "PBE0-D3(BJ)": 1.82}, {"member": "H₂O", "note": "Of the 3 typical bonds studied, the molecule falls apart with no barrier once it's put there at 1 and falls apart from a start with the bond already open at 1."}, {"member": "CH₃OH", "note": "Of the 3 typical bonds studied, the molecule falls apart from a start with the bond already open at 1 and falls apart with no barrier once it's put there at 1."}, {"member": "HF", "note": "Of the 3 typical bonds studied, the molecule falls apart from a start with the bond already open at 1 and falls apart with no barrier once it's put there at 2."}, {"member": "H₂S", "note": "Of the 3 typical bonds studied, the molecule falls apart from a start with the bond already open at 2."}, {"member": "HCl", "note": "Of the 3 typical bonds studied, the molecule falls apart from a start with the bond already open at 1 and falls apart with no barrier once it's put there at 2."}, {"member": "HBr", "note": "Of the 3 typical bonds studied, the molecule falls apart from a start with the bond already open at 2 and falls apart with no barrier once it's put there at 1."}], "agreement": {"margin": 0.1, "all methods": {"on_each_member's_sign": {"agree": 2, "disagree": 0}, "on_each_pair's_order": {"agree": 1, "disagree": 0}}, "r²SCAN against r²SCAN+rVV10": {"on_each_member's_sign": {"agree": 2, "disagree": 0}, "on_each_pair's_order": {"agree": 1, "disagree": 0}, "mean_difference": 0.235, "mean_absolute_difference_as_percent_of_the_mean_size": 13.8, "mean_absolute_difference_in_changes_between_members_as_percent_of_their_mean_size": 61.8}, "rev-vdW-DF2 against r²SCAN+rVV10": {"on_each_member's_sign": {"agree": 2, "disagree": 0}, "on_each_pair's_order": {"agree": 1, "disagree": 0}, "mean_difference": 0.2, "mean_absolute_difference_as_percent_of_the_mean_size": 11.8, "mean_absolute_difference_in_changes_between_members_as_percent_of_their_mean_size": 76.5}, "PBE0-D3(BJ) against r²SCAN+rVV10": {"on_each_member's_sign": {"agree": 2, "disagree": 0}, "on_each_pair's_order": {"agree": 1, "disagree": 0}, "mean_difference": -0.025, "mean_absolute_difference_as_percent_of_the_mean_size": 1.5, "mean_absolute_difference_in_changes_between_members_as_percent_of_their_mean_size": 14.7}}}, {"quantity": "a typical energy of reaction, in eV", "methods_and_checks": ["Plane-wave PAW DFT in VASP 6.6.1, at Γ, in periodic amorphous cells with no surface, which a learned potential quenched or annealed and DFT relaxed. The learned potential PET-MAD searched the bonds, and r²SCAN+rVV10 repeated a few. The other methods are single points at its structures. A molecule H–Y splits across a bond M–X, to give M–Y and X–H. It reacts, with no second one to help it, and energies have no zero-point term. A top is a path's highest saddle, and its barrier counts from the lowest minimum found before it, inside the film. A lowest value is among the few bonds that DFT repeated, and a typical one is a mean over about three near the potential's median. Energies over the free gas include the strain of making room in a cell of fixed volume, which a surface would spare, and which can outweigh the bonds' own energies in a dense film or for a large molecule. At a metal, Y usually ends among several cations, of which M is only one and needn't be the nearest, so a film's different bonds can give much the same products. In a silicate X may have no second Si, so that the reaction there cuts no bridge between two Si. These reactions missed our thin check against measurements: the lowest energies of reaction were about 1.1 eV (530%) too low, the measured ones lay between our lowest and typical ones, and one of three orders was wrong. In small molecules all four functionals put such tops about 0.2 eV (15%) under CCSD(T)'s, so their agreement doesn't bound the error. A typical value is also unsure by about 0.2 eV (11 to 27%), from the choice of bonds. In films with a metal, a harder search moved values by up to 0.4 eV (about half their size), and a large molecule's typical ones by far more."], "members": [{"member": "H₂", "note": "It's over 3 bonds.", "r²SCAN+rVV10": 1.2, "r²SCAN": 1.33, "rev-vdW-DF2": 1.29, "PBE0-D3(BJ)": 1.17}, {"member": "NH₃", "note": "It's over 3 bonds. M and X stay bonded at 2 of them.", "r²SCAN+rVV10": 1.38, "r²SCAN": 1.72, "rev-vdW-DF2": 1.68, "PBE0-D3(BJ)": 1.4}, {"member": "H₂O", "note": "It's over 3 bonds. The potential found a path of this reaction's own at only 14 of 24 random bonds. M and X stay bonded at 1 of them. A doubt at one of them: With the gas taken from the path's start, the film relaxes to a form 0.34 eV over its first, so energies over the bare film may be too high by as much. A doubt at one of them: With the gas taken from the path's start, the film relaxes to a form 0.11 eV over its first, so energies over the bare film may be too high by as much.", "r²SCAN+rVV10": 0.52, "r²SCAN": 0.83, "rev-vdW-DF2": 0.77, "PBE0-D3(BJ)": 0.79}, {"member": "CH₃OH", "note": "It's over 3 bonds. The potential found a path of this reaction's own at only 14 of 24 random bonds. M and X stay bonded at 1 of them. A doubt at one of them: With the gas taken from the path's start, the film relaxes to a form 0.30 eV over its first, so energies over the bare film may be too high by as much. A doubt at one of them: With the gas taken from the path's start, the film relaxes to a form 0.82 eV over its first, so energies over the bare film may be too high by as much.", "r²SCAN+rVV10": 2.19, "r²SCAN": 2.75, "rev-vdW-DF2": 2.64, "PBE0-D3(BJ)": 2.38}, {"member": "HF", "note": "It's over 3 bonds. The potential found a path of this reaction's own at only 13 of 24 random bonds. M and X stay bonded at 1 of them. A doubt at one of them: With the gas taken from the path's start, the film relaxes to a form 0.11 eV over its first, so energies over the bare film may be too high by as much.", "r²SCAN+rVV10": -0.23, "r²SCAN": -0.01, "rev-vdW-DF2": 0.12, "PBE0-D3(BJ)": 0.02}, {"member": "H₂S", "note": "It's over 3 bonds. The potential found a path of this reaction's own at only 5 of 24 random bonds. A doubt at one of them: With the gas taken from the path's start, the film relaxes to a form 0.11 eV over its first, so energies over the bare film may be too high by as much.", "r²SCAN+rVV10": 1.45, "r²SCAN": 1.93, "rev-vdW-DF2": 1.83, "PBE0-D3(BJ)": 1.42}, {"member": "HCl", "note": "It's over 3 bonds. The potential found a path of this reaction's own at only 13 of 24 random bonds. M and X stay bonded at 2 of them. A doubt at one of them: With the gas taken from the path's start, the film relaxes to a form 0.30 eV over its first, so energies over the bare film may be too high by as much. A doubt at one of them: With the gas taken from the path's start, the film relaxes to a form 0.35 eV over its first, so energies over the bare film may be too high by as much.", "r²SCAN+rVV10": 0.64, "r²SCAN": 1.04, "rev-vdW-DF2": 0.96, "PBE0-D3(BJ)": 0.64}, {"member": "HBr", "note": "It's over 3 bonds. M and X stay bonded at 1 of them. A doubt at one of them: With the gas taken from the path's start, the film relaxes to a form 0.34 eV over its first, so energies over the bare film may be too high by as much. A doubt at one of them: With the gas taken from the path's start, the film relaxes to a form 1.16 eV over its first, so energies over the bare film may be too high by as much.", "r²SCAN+rVV10": 1.0, "r²SCAN": 1.47, "rev-vdW-DF2": 1.37, "PBE0-D3(BJ)": 0.89}], "agreement": {"margin": 0.1, "all methods": {"on_each_member's_sign": {"agree": 7, "disagree": 1}, "on_each_pair's_order": {"agree": 24, "disagree": 2, "too_close_to_tell": 2}}, "r²SCAN against r²SCAN+rVV10": {"on_each_member's_sign": {"agree": 7, "disagree": 0, "too_close_to_tell": 1}, "on_each_pair's_order": {"agree": 26, "disagree": 1, "too_close_to_tell": 1}, "mean_difference": 0.364, "mean_absolute_difference_as_percent_of_the_mean_size": 33.8, "mean_absolute_difference_in_changes_between_members_as_percent_of_their_mean_size": 20.2}, "rev-vdW-DF2 against r²SCAN+rVV10": {"on_each_member's_sign": {"agree": 7, "disagree": 1}, "on_each_pair's_order": {"agree": 26, "disagree": 0, "too_close_to_tell": 2}, "mean_difference": 0.314, "mean_absolute_difference_as_percent_of_the_mean_size": 29.2, "mean_absolute_difference_in_changes_between_members_as_percent_of_their_mean_size": 14.2}, "PBE0-D3(BJ) against r²SCAN+rVV10": {"on_each_member's_sign": {"agree": 7, "disagree": 0, "too_close_to_tell": 1}, "on_each_pair's_order": {"agree": 25, "disagree": 1, "too_close_to_tell": 2}, "mean_difference": 0.07, "mean_absolute_difference_as_percent_of_the_mean_size": 10.5, "mean_absolute_difference_in_changes_between_members_as_percent_of_their_mean_size": 19.7}}}]}